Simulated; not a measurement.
{"title": "First ligand exchange, on amorphous SiO₂ with 4.1 OH per nm²: Hf(NEtMe)₄ binds at O–H and loses NEtMe as HNEtMe", "sort": "first ligand exchange", "process": "Steps of this sort occur in a precursor's half-cycle of atomic layer deposition. These molecules and this surface are one of many combinations that were calculated for comparison, and need not be a working process.", "equation": "O–H* + Hf(NEtMe)₄ → O–Hf(NEtMe)₃* + HNEtMe", "notation": "A star marks what is bound to the surface. NEtMe is ethylmethylamido.", "surface": "amorphous SiO₂ with 4.1 OH per nm²", "molecules": ["Hf(NEtMe)₄, tetrakis(ethylmethylamido)hafnium (TEMAH)", "HNEtMe, ethylmethylamine"], "series": [{"series": "on several surfaces: Hf(NEtMe)₄ binds at X–H and loses NEtMe as HNEtMe", "what_changes": "the surface", "here": "amorphous SiO₂ with 4.1 OH per nm²"}, {"series": "on amorphous SiO₂ with 4.1 OH per nm²: HfL₄ binds at O–H and loses L as HL", "what_changes": "the ligand L", "here": "NEtMe"}, {"series": "on amorphous SiO₂ with 4.1 OH per nm²: Hf(NEtMe)₄ loses one NEtMe after another, the first as it arrives from the gas", "what_changes": "the number of ligands already lost", "here": 0}], "method": {"slab": "The slab was cut from a glass that the learned potential PET-MAD-S 1.6 quenched from the melt, and that r²SCAN+rVV10 relaxed to zero stress. Its lower part is held, and the cut bonds there are capped with H or OH. That potential chose which silanols to condense, and annealed the top, and r²SCAN+rVV10 then chose among several forms. This is one patch of 1.5 nm² of one glass, whose sites differ from each other and from other patches'. It has strained small rings, and hollows about 5 Å deep. For this record DFT relaxed all but the 34 held atoms of the slab's 101 (Si₂₉H₁₂O₆₀), in a periodic cell of 12.05 by 12.04 Å at 91° (1.45 nm²) that is 32.5 Å high.", "dft": "Plane-wave PAW DFT in our DFT code, with a cutoff of 540 eV (around which the plane waves fade out), the Γ point alone, Gaussian smearing of 0.01 eV and a dipole correction. Each gas is one molecule in a box, at the same cutoff. Structures were converged on r²SCAN+rVV10's own forces, to 0.03 eV/Å unless a doubt says otherwise, by our optimiser, in which a learned potential only chooses the next point. Each energy is then a single point with a search for lower electronic states, magnetic ones included. The values in HSE06-D3(BJ), rev-vdW-DF2, RPBE and ωB97M-V are such single points on r²SCAN+rVV10's structures, and not those methods' own minima or saddles. RPBE has no dispersion term, so can put a state that dispersion binds, as it does a large adsorbed molecule, far too high.", "search": "Paths were searched with the potential PET-MAD (PET-MAD-S 1.6, learned from r²SCAN without spin), with D3(BJ) added. From 24 choices of reacting atoms it relaxed 260 poses with the bonds half made, tried to climb from 45 of them to saddles, and drove the bonds from 20 other starts, and found 21 paths, repeats included. The choices were of these sorts: at an OH bonded to one Si, with that group's own hydrogen; at an OH bonded to one Si, with the proton of a neighbour, an OH bonded to one Si; at an OH bonded to one Si, with that group's own hydrogen, from a start that also touches an OH bonded to one Si. A second learned potential made 192 further searches for saddles and relaxed 200 poses of the adsorbed gas. 10 of the lowest paths were then tried in DFT. The record gives one that runs downhill from the gas if there is one, and otherwise the lowest, preferring those without side reactions. Each saddle has a negative curvature in DFT, and was followed down on both sides. A lower path, or another reaction altogether, may exist. Any barrier between the gas and the path's start wasn't searched for in DFT.", "zero_point_terms": "They are harmonic, from the vibrations of 15 atoms at and around the reacting bonds, with all the others held. Each is for r²SCAN+rVV10's own states, and needn't suit a method whose value is between others. None is given for a value whose free molecule isn't wholly among those atoms.", "warnings": "The optimiser's points go through the program's interface for dynamics, which can warn of a trajectory's energy whenever the search jumps to an unrelated structure. A real change of electronic state at a given structure shows against its single point, and is then listed as a doubt."}, "known_errors": ["This sort of step missed our check against measurements. Against 4 measured apparent activation energies, of silanes with silica's OH and of water with Al–CH₃, with zero-point terms added, r²SCAN+rVV10 was off by 0.27 eV on average (31% of their mean size), and too low in 2. On the same structures the error was 0.26 eV (30%) in HSE06-D3(BJ), 0.28 eV (33%) in rev-vdW-DF2, 0.48 eV (56%) in RPBE. Of 5 differences over 0.3 eV between those cases, r²SCAN+rVV10 had the right sign in 3, and was off by 0.45 eV (55%) on average. One reference was measured in supercritical CO₂, and one is our slope through two measured rates. No barrier of a metal precursor, or on a nitride, was checked. As a rough test of energies, one molecule's ligand exchanges in r²SCAN+rVV10 released this share of a whole cycle's measured heat, which includes the film's condensation: 72% for Al₂O₃.", "In 97 random steps of this kind, searched with one potential, a second search with twice the tries found a path more than 0.1 eV lower, or one with no barrier, in 16, where barriers averaged 0.9 eV. Three slower ones hadn't ended, and neither search can find a mechanism that wasn't among its routes.", "On our structures, mostly of non-metals, VASP's single points repeated 133 of r²SCAN+rVV10's barriers to 0.008 eV on average (1% of their mean size), and 159 reaction energies to 0.012 eV (1%). A finer k-mesh moved such values by under 0.01 eV on average (under 1%), and by 0.17 eV at most.", "Energies are electronic ones, extrapolated to no smearing, with no zero-point, thermal or entropy terms and no spin–orbit coupling. They hold for this slab and coverage, and the slab's size wasn't varied for this case."], "doubts": ["Some of these results are doubtful; see the notes after them."], "reacting_bonds": {"site_and_mechanism": "at an OH bonded to one Si, with that group's own hydrogen", "bonds_to_form": ["H101–N105", "Hf102–O100"], "bonds_to_break": ["O100–H101"], "bonds_free_to_break_or_stay": ["Hf102–N105"]}, "outcome": "One saddle was found on the path. The path's largest rise is from the path's end to the products apart.", "values": [{"quantity": "barrier", "definition": "The energy of the saddle less that of the path's start.", "eV": {"r²SCAN+rVV10": 0.04, "HSE06-D3(BJ)": 0.06, "rev-vdW-DF2": 0.03, "RPBE": 0.08, "ωB97M-V": 0.11}, "agreement": "The slab's 4 methods with dispersion span 0.08 eV.", "zero_point_term_to_add_eV": {"r²SCAN+rVV10": -0.08}}, {"quantity": "saddle's energy from the gas", "definition": "The energy of the saddle less that of the reactants apart. It's negative where the saddle lies below the gas's level.", "eV": {"r²SCAN+rVV10": -1.67, "HSE06-D3(BJ)": -1.65, "rev-vdW-DF2": -1.49, "RPBE": 0.94, "ωB97M-V": -1.67}, "agreement": "The slab's 4 methods with dispersion agree on the sign, and span 0.18 eV, or 11% of r²SCAN+rVV10's value. RPBE, without dispersion, has the opposite sign to r²SCAN+rVV10."}, {"quantity": "reverse barrier", "definition": "The energy of the saddle less that of the path's end. In RPBE, another of the path's saddles or minima gives a larger value, which is the one given.", "eV": {"r²SCAN+rVV10": 0.27, "HSE06-D3(BJ)": 0.28, "rev-vdW-DF2": 0.18, "RPBE": 0.17, "ωB97M-V": 0.44}, "agreement": "The slab's 4 methods with dispersion span 0.26 eV, or 96% of r²SCAN+rVV10's value.", "zero_point_term_to_add_eV": {"r²SCAN+rVV10": -0.16}}, {"quantity": "largest rise", "definition": "Each method's own largest rise from one state to a later one, between the reactants and the products, among the states that it calculated. In r²SCAN+rVV10 it's from the path's end to the products apart.", "eV": {"r²SCAN+rVV10": 0.37, "HSE06-D3(BJ)": 0.28, "rev-vdW-DF2": 0.26, "RPBE": 0.94, "ωB97M-V": 0.42}, "agreement": "The slab's 4 methods with dispersion span 0.16 eV, or 43% of r²SCAN+rVV10's value."}, {"quantity": "adsorption energy", "definition": "The energy of the path's start less that of the reactants apart. It's negative where the gas binds, before it reacts. Places near the reacting sites were searched, and DFT also began from the lowest pose of a separate search over the whole face.", "eV": {"r²SCAN+rVV10": -1.71, "HSE06-D3(BJ)": -1.72, "rev-vdW-DF2": -1.52, "RPBE": 0.87, "ωB97M-V": -1.78}, "agreement": "The slab's 4 methods with dispersion agree on the sign, and span 0.26 eV, or 15% of r²SCAN+rVV10's value. RPBE, without dispersion, has the opposite sign to r²SCAN+rVV10."}, {"quantity": "reaction energy", "definition": "The energy of the products apart less that of the reactants apart. It's negative where the step releases energy. The surface after was relaxed from this path's end, and may not be in its lowest form.", "eV": {"r²SCAN+rVV10": -1.56, "HSE06-D3(BJ)": -1.66, "rev-vdW-DF2": -1.41, "RPBE": 0.02, "ωB97M-V": -1.69}, "agreement": "The slab's 4 methods with dispersion agree on the sign, and span 0.28 eV, or 18% of r²SCAN+rVV10's value."}, {"quantity": "reaction energy to the lowest product found", "definition": "The same equation's energy, to the lowest product of a separate search over sites and conformers, which a learned potential proposed and DFT relaxed. No path to that product was calculated. This case's series take this value. Its route or site, before it relaxed: at an OH bonded to one Si, with that group's own hydrogen. In it O92 is bonded to Si71 and Hf102; Hf102 is bonded to O92, N105, N141 and N129.", "eV": {"r²SCAN+rVV10": -2.06, "HSE06-D3(BJ)": -2.18, "rev-vdW-DF2": -1.96, "RPBE": -1.17, "ωB97M-V": -2.05}, "agreement": "The slab's 4 methods with dispersion agree on the sign, and span 0.22 eV, or 11% of r²SCAN+rVV10's value. RPBE, without dispersion, has the same sign as r²SCAN+rVV10."}, {"quantity": "reaction energy before anything leaves", "definition": "The energy of the path's end less that of the reactants apart.", "eV": {"r²SCAN+rVV10": -1.93, "HSE06-D3(BJ)": -1.94, "rev-vdW-DF2": -1.67, "RPBE": 0.79, "ωB97M-V": -2.11}, "agreement": "The slab's 4 methods with dispersion agree on the sign, and span 0.44 eV, or 23% of r²SCAN+rVV10's value. RPBE, without dispersion, has the opposite sign to r²SCAN+rVV10."}, {"quantity": "desorption energy of what leaves", "definition": "The energy of the products apart less that of the path's end. It includes the surface's relaxation afterwards, and no barrier to it was searched for.", "eV": {"r²SCAN+rVV10": 0.37, "HSE06-D3(BJ)": 0.28, "rev-vdW-DF2": 0.26, "RPBE": -0.78, "ωB97M-V": 0.42}, "agreement": "The slab's 4 methods with dispersion agree on the sign, and span 0.16 eV, or 43% of r²SCAN+rVV10's value. RPBE, without dispersion, has the opposite sign to r²SCAN+rVV10."}], "rate_constants": {"about": "log₁₀ of rates in s⁻¹ over one saddle at one site, by harmonic transition-state theory. Each takes its method's energies, and r²SCAN+rVV10's quantum vibrations of the atoms that the zero-point terms cover, with those under 50 cm⁻¹ raised to that. The spread is that of the methods with dispersion. It isn't the whole error, since tunnelling, other paths, anharmonic motion and the other atoms' entropy are left out. None is given where a barrier is too low for the theory, or from a molecule that the method binds by under 3kT. They haven't been checked against measurements, and aren't rates of growth or etching.", "tables": [{"of": "Backwards from the path's end over the saddle. The molecule can desorb instead, so this doesn't rank gases by how readily they react.", "rates": [{"celsius": 100, "log10_per_second": {"r²SCAN+rVV10": 11.1, "HSE06-D3(BJ)": 10.9, "rev-vdW-DF2": null, "RPBE": null, "ωB97M-V": 8.7}}, {"celsius": 200, "log10_per_second": {"r²SCAN+rVV10": 11.4, "HSE06-D3(BJ)": 11.3, "rev-vdW-DF2": null, "RPBE": null, "ωB97M-V": 9.6}}, {"celsius": 300, "log10_per_second": {"r²SCAN+rVV10": 11.7, "HSE06-D3(BJ)": 11.5, "rev-vdW-DF2": null, "RPBE": null, "ωB97M-V": 10.1}}, {"celsius": 400, "log10_per_second": {"r²SCAN+rVV10": 11.8, "HSE06-D3(BJ)": 11.7, "rev-vdW-DF2": null, "RPBE": null, "ωB97M-V": 10.5}}]}]}, "notes": ["Where two minima follow each other on the path, the saddle between them wasn't located. They can differ in conformation or in bonding.", "In the potential, 4 of the 21 paths that were found reached the product with no saddle.", "The first path began above the adsorbed complex, and had its top at -1.33 eV from the reactants apart in r²SCAN+rVV10. So the potential also drove the step's bonds from that complex, and DFT tried the lowest of those paths. This record gives the second path. The first's last energy is -2.06 eV."], "states": {"about": "All of these are r²SCAN+rVV10's, unless a key names another method. An atom's number is its place in the cell, and a bonded neighbour is any atom within about 1.3 times the sum of the covalent radii, which at a saddle can be a mere contact. Energies count from the surface before the step, with any arriving gas far away. An imaginary wavenumber is from DFT's curvature along a direction that the optimiser's model gave, so its size is a lower limit. Stiff vibrations are the harmonic ones above 1300 cm⁻¹, of the atoms around the reacting bonds alone. A slab's gap and edges are those of the whole thin slab at its k-points, surface states and underside included, so they aren't the material's own. Where a molecule has no bound empty level, its LUMO is a state of its box. The dipole is the whole cell's, and is positive where its positive end is on top.", "in_order": [{"state": "the surface before the step", "is": "a minimum", "lengths_Å": {"O100–H101": 0.96}, "stiff_vibrations_per_cm": [3866], "bonded_neighbours_Å": {"O100": "H101 0.96, Si79 1.63", "H101": "O100 0.96"}, "bader_charges_e": {"O100": -1.44, "H101": 0.62}, "gap_eV": {"r²SCAN+rVV10": 6.22, "HSE06-D3(BJ)": 7.34}, "band_edges_from_the_vacuum_eV": {"r²SCAN+rVV10": {"highest_filled": -8.15, "lowest_empty": -1.93}, "HSE06-D3(BJ)": {"highest_filled": -9.09, "lowest_empty": -1.75}}, "dipole_e_Å": -0.49}, {"state": "the arriving gas", "is": "a molecule of HfC₁₂H₃₂N₄", "lengths_Å": {"Hf102–N105": 2.04}, "bonded_neighbours_Å": {"Hf102": "N117 2.03, N105 2.04, N141 2.05, N129 2.05", "N105": "C106 1.45, C104 1.45, Hf102 2.04"}, "bader_charges_e": {"Hf102": 2.41, "N105": -1.27}, "homo_lumo_gap_eV": {"r²SCAN+rVV10": 4.32, "HSE06-D3(BJ)": 4.78}}, {"state": "the path's start", "is": "a minimum", "energy_eV": -1.71, "lengths_Å": {"H101–N105": 1.7, "Hf102–O100": 3.35, "O100–H101": 1.02, "Hf102–N105": 2.1}, "bonded_neighbours_Å": {"O100": "H101 1.02, Si79 1.64", "H101": "O100 1.02", "Hf102": "N117 2.01, N141 2.04, N105 2.10, N129 2.25, O80 2.26", "N105": "C106 1.46, C104 1.47, Hf102 2.10"}, "bader_charges_e": {"O100": -1.49, "H101": 0.6, "Hf102": 2.45, "N105": -1.26, "sum over the atoms from the gas": 0.15}, "gap_eV": {"r²SCAN+rVV10": 3.99, "HSE06-D3(BJ)": 4.81}, "dipole_e_Å": 0.32, "other_bonds_since_the_reactants": "Si75–N129 and O80–Hf102 formed"}, {"state": "the saddle", "is": "a saddle", "energy_eV": -1.67, "lengths_Å": {"H101–N105": 1.36, "Hf102–O100": 3.26, "O100–H101": 1.17, "Hf102–N105": 2.16}, "angles_deg": {"O100–H101–N105": 169, "Hf102–N105–H101": 91, "H101–O100–Hf102": 45, "N105–Hf102–O100": 51}, "imaginary_wavenumber_per_cm": 604, "bonded_neighbours_Å": {"O100": "H101 1.17, Si79 1.62", "H101": "O100 1.17", "Hf102": "N117 2.01, N141 2.04, N105 2.16, N129 2.23, O80 2.24", "N105": "C106 1.47, C104 1.48, Hf102 2.16"}, "bader_charges_e": {"O100": -1.51, "H101": 0.56, "Hf102": 2.45, "N105": -1.24}, "gap_eV": {"r²SCAN+rVV10": 4.28, "HSE06-D3(BJ)": 5.01}, "dipole_e_Å": 0.48, "other_bonds_since_the_reactants": "Si75–N129 and O80–Hf102 formed"}, {"state": "intermediate 1", "is": "a minimum", "energy_eV": -1.84, "lengths_Å": {"H101–N105": 1.06, "Hf102–O100": 3.14, "O100–H101": 1.62, "Hf102–N105": 2.28}, "bonded_neighbours_Å": {"O100": "Si79 1.59", "H101": "N105 1.06", "Hf102": "N117 1.99, N141 2.04, N129 2.22, N105 2.28, O80 2.19", "N105": "H101 1.06, C106 1.48, C104 1.48, Hf102 2.28"}, "bader_charges_e": {"O100": -1.57, "H101": 0.48, "Hf102": 2.46, "N105": -1.2}, "gap_eV": {"r²SCAN+rVV10": 4.34, "HSE06-D3(BJ)": 5.04}, "dipole_e_Å": 0.76, "other_bonds_since_the_reactants": "Si75–N129 and O80–Hf102 formed"}, {"state": "the path's end", "is": "a minimum", "energy_eV": -1.93, "lengths_Å": {"H101–N105": 1.02, "Hf102–O100": 2.33, "O100–H101": 1.85, "Hf102–N105": 2.48}, "bonded_neighbours_Å": {"O100": "Si79 1.60, Hf102 2.33", "H101": "N105 1.02", "Hf102": "N117 2.01, N141 2.07, N129 2.28, N105 2.48, O80 2.21, O100 2.33, C116 2.81", "N105": "H101 1.02, C106 1.48, C104 1.48, Hf102 2.48"}, "bader_charges_e": {"O100": -1.57, "H101": 0.42, "Hf102": 2.5, "N105": -1.13}, "gap_eV": {"r²SCAN+rVV10": 3.98, "HSE06-D3(BJ)": 4.73}, "dipole_e_Å": 0.45, "other_bonds_since_the_reactants": "Si75–N129 and O80–Hf102 formed"}, {"state": "the surface after the step", "is": "a minimum", "lengths_Å": {"Hf102–O100": 2.1}, "bonded_neighbours_Å": {"O100": "Si79 1.62, Hf102 2.10", "Hf102": "N141 2.01, N117 2.02, N129 2.27, O100 2.10, O80 2.22, Si79 2.83, C116 2.86"}, "bader_charges_e": {"O100": -1.54, "Hf102": 2.48}, "gap_eV": {"r²SCAN+rVV10": 4.0, "HSE06-D3(BJ)": 4.82}, "band_edges_from_the_vacuum_eV": {"r²SCAN+rVV10": {"highest_filled": -5.08, "lowest_empty": -1.08}, "HSE06-D3(BJ)": {"highest_filled": -5.69, "lowest_empty": -0.87}}, "dipole_e_Å": 0.2, "other_bonds_since_the_reactants": "Si75–N129 and O80–Hf102 formed"}, {"state": "the leaving gas", "is": "a molecule of C₃H₉N", "lengths_Å": {"H101–N105": 1.01}, "bonded_neighbours_Å": {"H101": "N105 1.01", "N105": "H101 1.01, C106 1.45, C104 1.45"}, "bader_charges_e": {"H101": 0.33, "N105": -1.03}, "homo_lumo_gap_eV": {"r²SCAN+rVV10": 5.15, "HSE06-D3(BJ)": 5.6}}]}, "structures": {"about": "Positions in Å of the reacting groups and the atoms that hold them, with the vacuum along +z. The slab is periodic in its plane, so two bonded atoms may be printed a cell apart. The minima and saddles are r²SCAN+rVV10's.", "the path's start": "Si75 13.13 8.37 14.79; Si79 10.93 6.31 14.62; O80 11.94 7.21 15.54; O100 10.77 4.85 15.36; H101 10.94 4.98 16.36; Hf102 13.09 6.33 17.28; C103 10.33 3.42 18.65; C104 11.26 4.60 18.93; N105 11.21 5.65 17.90; C106 9.97 6.43 18.02; H107 10.56 2.95 17.69; H108 10.44 2.66 19.42; H109 9.28 3.73 18.62; H110 11.03 5.03 19.91; H111 12.29 4.23 19.00; H112 9.92 7.19 17.24; H113 9.08 5.80 17.92; H114 9.92 6.93 18.99; C115 13.83 2.63 15.37; C116 13.83 3.37 16.70; N117 14.18 4.79 16.59; C118 15.53 4.96 16.06; H119 13.05 3.01 14.71; H120 13.67 1.56 15.53; H121 14.79 2.73 14.85; H122 14.55 2.89 17.38; H123 12.85 3.29 17.16; H124 15.90 5.97 16.23; H125 15.58 4.79 14.98; H126 16.23 4.27 16.55; C127 11.74 9.58 17.44; C128 13.25 9.49 17.36; N129 13.78 8.35 16.55; C130 15.26 8.42 16.65; H131 11.47 10.47 18.02; H132 11.27 9.67 16.46; H133 11.30 8.72 17.95; H134 13.65 10.41 16.91; H135 13.68 9.40 18.36; H136 15.73 7.90 15.81; H137 15.60 9.45 16.62; H138 15.59 7.97 17.59; C139 15.09 4.88 20.47; C140 15.17 6.13 19.59; N141 13.88 6.62 19.14; C142 13.16 7.32 20.18; H143 16.09 4.58 20.80; H144 14.49 5.06 21.36; H145 14.65 4.06 19.91; H146 15.79 5.89 18.72; H147 15.70 6.93 20.13; H148 12.95 6.69 21.05; H149 13.72 8.19 20.55; H150 12.19 7.68 19.81", "the saddle": "Si75 13.14 8.37 14.78; Si79 10.93 6.29 14.64; O80 11.94 7.23 15.54; O100 10.78 4.89 15.43; H101 10.92 5.12 16.57; Hf102 13.09 6.32 17.23; C103 10.15 3.45 18.55; C104 11.14 4.56 18.84; N105 11.13 5.63 17.82; C106 9.97 6.51 18.01; H107 10.35 2.97 17.59; H108 10.20 2.68 19.32; H109 9.12 3.81 18.52; H110 10.95 5.00 19.82; H111 12.15 4.14 18.90; H112 9.93 7.26 17.22; H113 9.03 5.96 17.99; H114 10.04 7.03 18.98; C115 13.82 2.65 15.33; C116 13.79 3.39 16.65; N117 14.20 4.80 16.56; C118 15.57 4.91 16.06; H119 13.06 3.04 14.65; H120 13.63 1.58 15.48; H121 14.79 2.73 14.84; H122 14.45 2.88 17.38; H123 12.78 3.35 17.07; H124 16.00 5.88 16.30; H125 15.63 4.80 14.97; H126 16.21 4.15 16.51; C127 11.83 9.65 17.41; C128 13.34 9.48 17.36; N129 13.81 8.32 16.54; C130 15.29 8.33 16.61; H131 11.60 10.55 17.99; H132 11.39 9.79 16.42; H133 11.32 8.81 17.88; H134 13.79 10.38 16.93; H135 13.74 9.36 18.36; H136 15.72 7.80 15.76; H137 15.67 9.35 16.59; H138 15.62 7.86 17.54; C139 14.89 4.82 20.55; C140 15.06 6.02 19.62; N141 13.80 6.56 19.12; C142 13.09 7.32 20.13; H143 15.86 4.47 20.90; H144 14.29 5.07 21.43; H145 14.40 4.00 20.02; H146 15.68 5.72 18.77; H147 15.62 6.82 20.15; H148 12.78 6.70 20.98; H149 13.69 8.15 20.53; H150 12.17 7.76 19.71", "the path's end": "Si75 13.17 8.39 14.75; Si79 10.97 6.39 14.59; O80 11.86 7.46 15.46; O100 11.18 5.09 15.50; H101 10.47 5.06 17.21; Hf102 12.85 6.03 16.83; C103 9.62 3.58 19.01; C104 10.69 4.65 19.19; N105 10.73 5.59 18.04; C106 9.72 6.66 18.17; H107 9.81 2.98 18.12; H108 9.60 2.91 19.86; H109 8.62 4.01 18.91; H110 10.52 5.23 20.09; H111 11.68 4.19 19.29; H112 9.69 7.25 17.25; H113 8.72 6.25 18.33; H114 9.98 7.31 19.00; C115 13.84 2.30 15.69; C116 13.92 3.44 16.70; N117 14.22 4.75 16.12; C118 15.46 4.74 15.36; H119 13.13 2.53 14.90; H120 13.56 1.37 16.17; H121 14.81 2.13 15.22; H122 14.67 3.18 17.47; H123 12.96 3.50 17.25; H124 15.60 5.69 14.85; H125 15.46 3.97 14.59; H126 16.32 4.57 16.02; C127 12.11 9.51 17.50; C128 13.57 9.09 17.45; N129 13.91 8.02 16.46; C130 15.38 7.90 16.49; H131 12.01 10.30 18.25; H132 11.76 9.92 16.56; H133 11.44 8.70 17.78; H134 14.17 9.97 17.18; H135 13.91 8.75 18.43; H136 15.75 7.36 15.62; H137 15.84 8.89 16.49; H138 15.70 7.37 17.39; C139 14.78 4.37 20.22; C140 14.87 5.49 19.19; N141 13.58 6.04 18.77; C142 12.96 6.76 19.87; H143 15.77 3.97 20.44; H144 14.35 4.72 21.16; H145 14.16 3.55 19.85; H146 15.39 5.12 18.30; H147 15.49 6.30 19.60; H148 12.63 6.10 20.69; H149 13.66 7.49 20.31; H150 12.09 7.32 19.54"}, "notes_on_the_results": {"doubts": ["Another proposed path, which might be lower, came to nothing in DFT. The path has a hump, at which no saddle was found.", "One of the potential's lowest adsorbed complexes reacted as DFT relaxed it, by this step or another, so there may be a way with no barrier, or a deeper well before the saddle.", "This path's product lies 0.5 eV above the lowest that was found in r²SCAN+rVV10, so the rise to it is this path's alone, and the step's may be far lower."]}, "run_times": ["search for the step's paths with the learned potential PET-MAD and D3(BJ) (150 atoms): 10,987 s on 16 vCPUs (AMD EPYC).", "first guesses at the step's saddles with the learned potential PET-MAD and D3(BJ) (150 atoms): 839 s on 16 vCPUs (AMD EPYC).", "searches for saddles and their ends with a learned potential, and not DFT, 3 runs (150 atoms): 40 to 293 s each on one shared H100.", "turning groups about their bonds, with no energies: 4 s on 4 vCPUs (AMD EPYC).", "relaxations with a learned potential, and not DFT, 2 runs (137 to 150 atoms): 68 to 86 s each on one shared H100.", "checks of the proposed structures with the learned potential PET-MAD and D3(BJ), 2 runs (150 atoms): 88 to 359 s each on 8 vCPUs (AMD EPYC, Intel Xeon).", "r²SCAN+rVV10 relaxation in our DFT code, with the learned potential PET-MAD choosing the steps, 13 runs (101 to 150 atoms): 60 to 308 s each on 16 vCPUs (AMD EPYC, AMD EPYC 9755, Intel Xeon, Intel Xeon 6975P-C).", "r²SCAN+rVV10 single point in our DFT code, with a search for lower electronic states, 20 runs (101 to 150 atoms): 59 to 248 s each on 16 vCPUs (AMD EPYC, AMD EPYC 9755, Intel Xeon 6975P-C).", "r²SCAN+rVV10 relaxation of a molecule in our DFT code, with the learned potential PET-MAD choosing the steps (49 atoms): 60 s on 16 vCPUs (AMD EPYC).", "r²SCAN+rVV10 single point of a molecule in our DFT code, with a search for lower electronic states (49 atoms): 68 s on 16 vCPUs (AMD EPYC).", "r²SCAN+rVV10 search for saddles and their ends in our DFT code, with the learned potential PET-MAD choosing the steps, 2 runs (150 atoms): 1,373 to 8,778 s each on 16 vCPUs (AMD EPYC, Intel Xeon 6975P-C).", "search for the lowest product with the learned potential PET-MAD and D3(BJ) (150 atoms): 1,146 s on 16 vCPUs (AMD EPYC).", "r²SCAN+rVV10 relaxation of a molecule in our DFT code, with the learned potential PET-MAD choosing the steps, 4 runs (13 atoms): 36 to 54 s each on 8 vCPUs (AMD EPYC, AMD EPYC 9755, Intel Xeon).", "r²SCAN+rVV10 single point of a molecule in our DFT code, with a search for lower electronic states, 4 runs (13 atoms): 40 to 51 s each on 8 vCPUs (AMD EPYC, AMD EPYC 9755, Intel Xeon).", "rev-vdW-DF2 single point of a molecule in our DFT code, with a search for lower electronic states (49 atoms): 34 s on 16 vCPUs (AMD EPYC).", "RPBE single point of a molecule in our DFT code, with a search for lower electronic states (49 atoms): 22 s on 16 vCPUs (AMD EPYC).", "HSE06-D3(BJ) single point of a molecule in our DFT code, with a search for lower electronic states (49 atoms): 12 s on one H200.", "ωB97M-V single point of a molecule in our DFT code, with a search for lower electronic states (49 atoms): 25 s on one H200.", "rev-vdW-DF2 single point of a molecule in our DFT code, with a search for lower electronic states, 2 runs (13 atoms): 28 to 37 s each on 8 vCPUs (AMD EPYC, Intel Xeon).", "RPBE single point of a molecule in our DFT code, with a search for lower electronic states, 2 runs (13 atoms): 16 to 17 s each on 8 vCPUs (AMD EPYC, Intel Xeon).", "HSE06-D3(BJ) single point of a molecule in our DFT code, with a search for lower electronic states, 2 runs (13 atoms): 37 to 38 s each on 8 vCPUs (AMD EPYC, Intel Xeon).", "ωB97M-V single point of a molecule in our DFT code, with a search for lower electronic states, 2 runs (13 atoms): 92 to 99 s each on 8 vCPUs (AMD EPYC, Intel Xeon).", "rev-vdW-DF2 single point in our DFT code, with a search for lower electronic states, 2 runs (101 to 137 atoms): 54 to 69 s each on 16 vCPUs (AMD EPYC, Intel Xeon 6975P-C).", "RPBE single point in our DFT code, with a search for lower electronic states, 2 runs (101 to 137 atoms): 32 to 72 s each on 16 vCPUs (AMD EPYC 9755, Intel Xeon).", "HSE06-D3(BJ) single point in our DFT code, with a search for lower electronic states (101 atoms): 13 s on one H200.", "ωB97M-V single point in our DFT code, with a search for lower electronic states (101 atoms): 30 s on one H200.", "rev-vdW-DF2 single points on 5 structures in our DFT code, with a search for lower electronic states, 2 runs (150 atoms): 518 to 564 s each on 16 vCPUs (AMD EPYC 9755).", "RPBE single points on 5 structures in our DFT code, with a search for lower electronic states, 2 runs (150 atoms): 275 to 397 s each on 16 vCPUs (AMD EPYC 9755, Intel Xeon 6975P-C).", "HSE06-D3(BJ) single points on 5 structures in our DFT code, with a search for lower electronic states (150 atoms): 2,494 s on 16 vCPUs (AMD EPYC 9755).", "a run of our DFT code that needed more memory (150 atoms): 3,503 s on 16 vCPUs (AMD EPYC 9755).", "ωB97M-V single points on 5 structures in our DFT code, with a search for lower electronic states, 2 runs (150 atoms): 153 to 184 s each on one H100.", "r²SCAN+rVV10 force constants by finite differences in our DFT code, 14 runs (49 to 150 atoms): 165 to 2,428 s each on 16 vCPUs (AMD EPYC, AMD EPYC 9755, Intel Xeon 6975P-C).", "r²SCAN+rVV10 force constants by finite differences in our DFT code, 2 runs (13 atoms): 186 to 270 s each on 8 vCPUs (AMD EPYC).", "search for paths from the adsorbed complex with the learned potential PET-MAD and D3(BJ) (150 atoms): 5,392 s on 8 vCPUs (AMD EPYC 9755).", "r²SCAN+rVV10 search for a saddle in our DFT code, with the learned potential PET-MAD choosing the steps, 2 runs (150 atoms): 274 to 768 s each on 16 vCPUs (AMD EPYC 9755, Intel Xeon 6975P-C).", "HSE06-D3(BJ) single point in our DFT code, with a search for lower electronic states (137 atoms): 15 s on one H100.", "ωB97M-V single point in our DFT code, with a search for lower electronic states (137 atoms): 34 s on one H100.", "HSE06-D3(BJ) single points on 5 structures in our DFT code, with a search for lower electronic states (150 atoms): 72 s on one H100."]}